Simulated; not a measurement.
{"formula": "Ti5NbAl2", "space_group": "I4/mmm", "property": "magnetocrystalline anisotropy and orbital moments", "method": {"name": "r²SCAN with spin–orbit coupling, in the projected form, by second variation, summed by tetrahedra, without the spins' canting", "program": "dft", "known_error": "On 20 ferromagnetic metals in our tests, given their measured structures and orders, it had the measured easy direction for 16 and the anisotropy constant within a factor of two for 10, but another order can reverse its sign. r²SCAN has no unique form for spins that can tilt. On 60 random magnets with small cells, in the DFT code but with smearing, older PAW data and coarser k-meshes, the spin–orbit part in its multicollinear form, which we trust less, differed from the projected form's by a median of 21%, and had the other sign for 6."}, "notes": ["The anisotropy is for 0 K, and includes the dipolar energy. We haven't tested the orbital moments against measurements.", "The remaining notes are on the crystal's structure and ground state.", "r²SCAN can give a metal moments that are too large, or that the real one lacks, and can choose the wrong order."], "values": {"anisotropy_constant_MJ_per_m3": -0.076, "anisotropy_energy_meV_per_magnetic_atom": -0.065, "easy_plane_at_right_angles_to": "c", "direction_is_clear_of_the_k_point_error": true, "orbital_moments_μB": {"spins along c": {"Ti1": -0.013, "Ti2": -0.007, "Nb": -0.005}, "spins along a": {"Ti1": -0.015, "Ti2": -0.004, "Nb": -0.005}}}, "structure": {"cell": {"a": 4.639, "c": 12.582}, "sites": [["Ti", "2a", 0, 0, 0], ["Ti", "8g", 0, 0.5, 0.1235], ["Nb", "2b", 0, 0, 0.5], ["Al", "4e", 0, 0, 0.2508]], "relaxed_in": "r²SCAN", "starting_structure": "a calculated one from the Alexandria database"}, "ground_state": {"method": "r²SCAN", "program": "dft", "energy_above_hull_meV_per_atom": 73, "magnetic_order": "antiferromagnetic"}, "notes_on_the_results": {"notes": ["In the calculated order, spins are parallel out to 6.56 Å, and opposed in all of the Ti1–Ti1 pairs at 7.09 Å and in none at 9.28 Å. That leaves out the Ti atoms with smaller moments. An element's sites are numbered as they come in the structure. The real crystal's pattern can be another.", "Spin–orbit coupling is added to the collinear state by second variation. In r²SCAN the spin moments within atomic spheres are Ti1 ±1.02, Ti2 ±0.30, Nb ±0.27 μB. The magnetic atoms are taken to be those of Ti1.", "The spins lie in the plane at right angles to c. Along c they cost 0.065 meV per magnetic atom more, so K = −0.076 MJ/m³, to within about 0.012 from the k-points and how they are summed.", "In meV per magnetic atom, the energy along a less that along c is made of −0.054 from spin–orbit coupling in second variation with smearing, +0.004 from removing the smearing and −0.015 from the dipolar fields between the atoms (without a sample's shape). Half the change in each element's spin–orbit energy is Ti +0.003, Nb −0.056, Al −0.001. That splits what two elements cause together equally between them, and would add up to the first part if second order were exact.", "Orbital moments are means over a site's atoms, projected on orthogonalised (Löwdin) atomic orbitals, in second variation, and positive where parallel to the atom's spin.", "The dipolar part is summed over the spin density of the run without spin–orbit coupling. It leaves out each atom's field on itself, taking an atom to be all the points that lie nearest to it.", "In its projected form, r²SCAN sees the spin density only along the direction that is being tested, so a tilt of the spins away from that direction has no exchange field. Symmetry lets the spins cant when they lie along some of these directions. The projected form leaves out the energy of that canting, which can exceed the whole anisotropy, and reverse its sign.", "The finest k-mesh has 1,024 points. The directions' energies are summed on it by tetrahedra, which have no smearing but converge more slowly with the k-mesh. The density, the spin and orbital moments and the elements' shares have a Gaussian smearing of 0.1 eV. The PAW data and the cutoff, of 396 eV, are the defaults of the DFT code."]}, "run_times": {"this_property": ["r²SCAN single point (16 atoms, 128 k-points, spin-polarised): 26 s on 4 vCPUs (Intel Xeon).", "NumPy and SciPy, dipolar sum over the spin density: 10 s on 4 vCPUs (Intel Xeon).", "r²SCAN single point with force-theorem magnetic anisotropy, continued from the converged state, 2 runs (16 atoms, 128 k-points, spin-polarised): 1.9 min and 5.5 min (1,024-point k-mesh for the non-self-consistent bands) on 4 vCPUs (Intel Xeon).", "Together these used 32 vCPU-minutes."]}}